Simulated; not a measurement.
{"formula": "Mg2Ir", "space_group": "I4/mcm", "property": "orbital make-up of the electronic states", "method": {"name": "r²SCAN, with Löwdin's projections of the states", "program": "our DFT code", "known_error": "In our tests on 61 crystals, our DFT code and VASP agreed within 0.05 eV on a centre and 1 point on a share nine times in ten, but another choice of orbitals often changes a share by 10 to 60% of itself, and typically moves a centre by 0.1 eV, or by 0.3 for an early metal's d and 0.7 for a metal's p."}, "notes": ["Our DFT code projects the states on free atoms' orbitals, made orthogonal by Löwdin's method, and our own script averages over energy, so counts and shares are approximate.", "A shell's centre is the mean energy of the middle 80% of its filled states, over all its element's atoms, and its marks are the means around their 10% and 90% points. Its count includes its share of the bonds, so a formally empty shell has one too.", "Energies are from the Fermi level, and states are counted down to −12 eV. A shell may have gaps between its marks, so its centre is a mean and needn't be a level. Weight in a distant band can pull a mark far out, and the centre too.", "Densities of states are of both spins, and are converged to about 5%, except beside narrow peaks and in dips. Those at the Fermi level are averaged over about 0.1 eV, so beside a steep edge they take in its tail.", "These states are calculated without spin–orbit coupling, which would split Ir 5d."], "caution": "Some of these results are doubtful; see the notes after them.", "structure": {"cell": {"a": 6.231, "c": 5.765}, "sites": [["Mg", "8h", 0.1954, 0.6954, 0], ["Ir", "4a", 0, 0, 0.25]], "relaxed_in": "r²SCAN", "starting_structure": "a calculated one from the Alexandria database"}, "values": {"filled_shells": {"Ir 5d": {"electrons_per_atom": 8.8, "centre_eV": -2.14, "lower_mark_eV": -3.5, "upper_mark_eV": -0.6}}, "states_at_the_fermi_level_per_eV_per_atom": 0.43, "mean_states_per_eV_per_atom_in_ranges_from_the_fermi_level": {"−1.5 to 0 eV": 0.68, "−0.3 to 0 eV": 0.81, "0 to 0.3 eV": 0.38, "0 to 1.5 eV": 0.31}, "shares_at_the_fermi_level_percent": {"Ir 5d": 47, "the rest": 53}, "states_at_the_fermi_level_per_eV_per_atom_of_its_element": {"Ir 5d": 0.6}}, "ground_state": {"method": "r²SCAN", "program": "our DFT code", "energy_above_hull_meV_per_atom": 32, "magnetic_order": "none"}, "notes_on_the_results": {"notes": ["Within 1.5 eV of the Fermi level the density of states, per eV and atom and averaged over about 0.1 eV, is highest (1.44) at the lower end of that range. Within 1.5 eV of the Fermi level it is lowest (0.10) at +1.00 eV.", "The rest of the states lies in shells that aren't named, such as most elements' outer s, or in no orbital, as between the atoms. At the Fermi level it is so large that the named shells are a poor description. Most metals' empty p shells aren't projected on, so their neighbours' counts and shares take in part of that weight.", "The remaining notes are on the crystal's structure and ground state.", "Another structure of this formula, one built by analogy with a form of Mg₂Rh, in space group I4/mmm, lies 15 meV per atom below the crystal.", "Spin–orbit coupling takes the ground state's density of states at the Fermi level from 0.43 to 0.54 per eV per atom."]}, "run_times": {"this_property": ["Our DFT code, r²SCAN single point with density of states (6 atoms, 9×9×9 k-mesh, 16×16×16 k-mesh for the density of states): 15 s on 16 vCPUs (Intel Xeon)."]}}